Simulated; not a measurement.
{"formula": "AgAu2F12", "space_group": "P-1", "property": "electric field gradients and quadrupole couplings", "method": {"name": "r²SCAN+rVV10", "program": "dft", "known_error": "These runs use the DFT code's usual PAW data, as the ground state did."}, "notes": ["The gradients are for atoms at rest. Vzz is the tensor's principal value of largest size. A coupling is the size of eQVzz/h, for the isotope's tabulated quadrupole moment Q (Stone, IAEA, INDC(NDS)-0833, 2021). A site's number counts its element's sites in the structure's order.", "Spin–orbit coupling is left out, which can move the gradients at and beside Au. In our tests it moved some heavy elements' by next to nothing, and Bi's in Bi₂Se₃ by over half.", "The gradients are those of the magnetic state, whose order, uneven filling of the orbitals or slight distortion can give a site a gradient or an asymmetry that the structure's symmetry forbids. Where it makes a site's atoms differ, the largest is given. An NQR line leaves out the hyperfine field of that order, which would split it.", "The remaining notes are on the crystal's structure and ground state.", "Without a U, the gap in r²SCAN+rVV10 of a compound with moments on an open d shell can be several times too narrow.", "r²SCAN+rVV10 can choose the wrong magnetic order, or give one to a crystal that really has none."], "caution": "The crystal's structure or ground state is in some doubt; see the notes after the results.", "structure": {"cell": {"a": 5.028, "b": 5.385, "c": 8.363, "alpha": 75.94, "beta": 90.12, "gamma": 68.28}, "sites": [["Ag", "1a", 0, 0, 0], ["Au", "2i", 0.2489, 0.5201, 0.742], ["F", "2i", 0.1484, 0.2532, 0.2817], ["F", "2i", 0.1872, 0.2826, 0.6279], ["F", "2i", 0.2078, 0.2806, 0.9515], ["F", "2i", 0.2981, 0.7523, 0.5477], ["F", "2i", 0.317, 0.755, 0.8698], ["F", "2i", 0.3465, 0.7084, 0.2247]], "relaxed_in": "r²SCAN+rVV10", "starting_structure": "a guess, made by putting other elements into another crystal's structure, and relaxing or resizing it with learned potentials"}, "values": {"sites": {"Ag": {"Vzz_1e21_V_per_m2": -22.9, "asymmetry": 0.32}, "Au": {"Vzz_1e21_V_per_m2": -9.75, "asymmetry": 0.48, "Vzz_axis": "towards a neighbouring F", "isotope": "197Au", "quadrupole_coupling_size_MHz": 129, "highest_NQR_line_MHz": 66.9}, "F1": {"Vzz_1e21_V_per_m2": 32.1, "asymmetry": 0.03}, "F2": {"Vzz_1e21_V_per_m2": 35.3, "asymmetry": 0.04}, "F3": {"Vzz_1e21_V_per_m2": 21.6, "asymmetry": 0.46}, "F4": {"Vzz_1e21_V_per_m2": 37.0, "asymmetry": 0.01}, "F5": {"Vzz_1e21_V_per_m2": 21.7, "asymmetry": 0.5}, "F6": {"Vzz_1e21_V_per_m2": 27.9, "asymmetry": 0.08}}}, "ground_state": {"method": "r²SCAN+rVV10", "program": "dft", "energy_above_hull_meV_per_atom": 0, "magnetic_order": "antiferromagnetic", "kind_of_order_is_decided_in_this_method": false}, "notes_on_the_results": {"notes": ["By Löwdin's projections in the DFT code, Au's d orbitals hold 8.24 electrons, and dxy + dx²−y² − (dxz + dyz)/2 − dz² is −0.02, with z along the axis of Vzz. These counts move charge from anions to cations, so they compare only between sites with like neighbours, and to about 0.03 electron. A positive imbalance makes Vzz more positive, but uneven p orbitals, which aren't counted, often outweigh it.", "The gradient at Au is less sure than the known error says. Those of linear gold(I) were 11 to 38% too small, and those of square-planar gold(III) up to 1.9 mm/s off, most of all where the measured one is near zero.", "The remaining notes are on the crystal's structure and ground state.", "The magnetic order is undecided, since the lowest states are too close to rank with confidence.", "The gap depends on the order: in r²SCAN+rVV10 and on the same k-points, another state, with a net moment of 1.0 μB per formula unit, has a gap that is 0.06 eV narrower."]}, "run_times": {"this_property": ["r²SCAN+rVV10 single point with electric field gradients (30 atoms, 112 k-points, spin-polarised): 49 s on 16 vCPUs (Intel Xeon).", "r²SCAN+rVV10 single point (30 atoms, 112 k-points, spin-polarised): 2.0 min on 16 vCPUs (AMD EPYC).", "Together these used 46 vCPU-minutes."]}}